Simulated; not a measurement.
{"material": "amorphous SiO₂/largely crystalline HfO₂ with an oxide layer of 75% La and 25% Tl", "family": "dipole layers between amorphous silica and largely crystalline hafnia", "design": {"dopant": "Tl", "codopant": "La", "share": 75}, "added_cations_1e14_per_cm2": {"La": 5.44, "Tl": 1.81}, "method": "Learned potentials made this structure. NEP89 quenched the two films, and PET-MAD relaxed them, and then, with every mass set to 25 u, melted the middle of the stack at 5000 K, held it at 3200 K for 4.5 ps, cooled it to 1400 K in 9 ps and then to 100 K, and relaxed it. r²SCAN at 500 eV (PAW, Γ point, dipole correction) then relaxed it for up to 12 steps, towards 0.12 eV/Å. Atoms tagged 0 stayed where the potentials put them, and those tagged 2 moved as one body. The undoped stacks' and crystalline oxides' values were calculated beforehand in the DFT code, with the same PAW files. A threshold shift is the vacuum step of a blank, which is the same stack with a layer of HfO₂, less this stack's.", "check_against_measurements": "This method missed its check: for six elements, differences between mean shifts were 0.32 V off, where 0.25 was allowed and predicting no change gives 0.44. That supports a large change's direction, and not its size. The other quantities are unchecked. No measured shift was compared for Tl.", "limits": "There is no silicon channel, gate metal or fixed charge, and the layer was put at the interface by hand. The potentials have no explicit long-range electrostatics. PET-MAD's energies favour large dipoles more than r²SCAN's do, so it probably exaggerates differences between layers. The slab's free faces can set its gap. The melt's height is fixed by an assumed volume for each oxide, which the added thickness mostly repeats.", "note": "This is one small glass. Its step scatters from glass to glass by 0.6 to 1.2 V, depending on the layer, so only the mean of many is a prediction. A state's shares are as the DFT code divides it among the atoms, and another division would give other shares.", "zero_of_the_shifts": "The blank only adds HfO₂ to HfO₂, which should shift nothing, yet its vacuum step lies 0.26 ± 0.05 V from that of the stack with no layer, for an unknown cause. So the zero of these shifts is unsure by about that much, and those from the blank were mostly more negative than the measured ones.", "threshold_shift_of_all_cells_V": {"mean": -0.825, "standard_error": 0.069, "cells": 127, "mean_from_the_stack_with_no_layer": -0.556}, "r2SCAN": {"vacuum_step_hafnia_less_silica_eV": -1.153, "slab_gap_eV": 3.986, "highest_filled_state_shares": {"O": 0.74, "Si": 0.02, "Hf": 0.01, "La": 0.01, "Tl": 0.22}, "lowest_empty_state_shares": {"O": 0.4, "Si": 0.0, "Hf": 0.6, "La": 0.0, "Tl": 0.0}, "threshold_shift_V": -0.491, "largest_force_left_eV_per_angstrom": 0.109, "dopants": {"La": {"effective_coordination_number": 5.77, "oxygen_bond_angstrom": 2.436, "share_of_its_oxygens_on_Si": 0.4, "share_of_its_oxygens_on_Hf": 0.6}, "Tl": {"effective_coordination_number": 3.2, "oxygen_bond_angstrom": 2.515, "share_of_its_oxygens_on_Si": 0.75, "share_of_its_oxygens_on_Hf": 0.38}}, "Si_O_Si_bridges": 43, "oxygens_on_one_Si": 10, "O_O_bonds": 0}, "structure_from_the_learned_potentials": {"cell_angstrom": [10.5, 10.5, 29.0], "elements": "O Si Si O O Si Si O O Si O O Si O O O O O Si O O O O O O O O O Si O O Si O O O Si Si O O O Si O O O Si O O Si O O Si Si Si O Si O O O O Si O O Si Si Si O Si Si O O O O O O Hf O Hf Hf O O O O Hf Hf O Hf O O O O O O Hf Hf O O Hf Hf O O Hf O O Hf Hf O O O O Hf Hf O O Hf O O Hf O O O O O Hf O O Hf O Hf O Hf O O O O Hf O O O Hf O O O O Hf O La Tl O O La La O Tl La O O O La La O O O", "tags": "011101000001011010001111010101010000000011110111101000111001010111011001112211222121221112221211221122122221111211211122121212111222221211221121111111111111111111", "positions_angstrom": [[0.079, 10.281, 7.524], [6.769, 0.352, 12.275], [10.3, 4.879, 10.742], [0.868, 4.09, 9.739], [1.404, 2.57, 7.32], [6.866, 3.756, 8.835], [5.028, 10.358, 6.889], [2.867, 2.865, 5.21], [10.083, 4.404, 7.544], [9.795, 4.608, 5.933], [2.537, 8.238, 8.293], [6.819, 5.38, 8.568], [1.362, 2.436, 5.699], [9.839, 10.093, 14.983], [6.203, 9.946, 11.014], [9.0, 10.304, 5.365], [9.794, 6.264, 9.873], [5.268, 10.115, 8.468], [1.043, 3.939, 8.12], [8.203, 4.44, 5.581], [9.104, 8.98, 9.141], [6.69, 3.921, 12.84], [7.736, 1.502, 11.573], [0.917, 8.359, 10.132], [4.459, 1.349, 6.585], [10.398, 5.439, 12.23], [0.972, 0.906, 5.309], [7.764, 10.026, 13.326], [0.024, 10.211, 5.887], [2.397, 5.435, 13.423], [4.045, 9.175, 6.356], [5.85, 4.43, 11.59], [6.815, 3.069, 7.364], [0.403, 8.743, 5.366], [2.076, 5.134, 7.726], [9.358, 0.05, 8.577], [3.682, 5.298, 7.947], [0.218, 3.483, 5.172], [10.279, 6.094, 5.483], [7.656, 1.917, 5.246], [5.859, 6.244, 9.579], [8.194, 1.797, 14.703], [0.8, 3.982, 14.79], [4.307, 4.784, 11.981], [0.621, 7.326, 6.106], [4.336, 5.601, 9.396], [6.282, 7.339, 15.53], [5.265, 9.3, 9.865], [5.832, 7.839, 9.43], [2.228, 7.192, 5.895], [8.346, 0.182, 14.765], [4.264, 2.882, 6.056], [7.805, 0.562, 6.11], [8.265, 0.832, 7.656], [8.758, 2.187, 10.516], [5.915, 3.51, 10.173], [8.231, 3.057, 9.286], [6.435, 10.212, 6.106], [4.238, 3.925, 7.314], [3.461, 6.139, 12.368], [4.31, 6.599, 7.194], [2.744, 6.874, 11.045], [3.308, 7.849, 6.904], [2.177, 3.814, 13.877], [2.532, 8.113, 9.961], [9.662, 0.992, 9.862], [7.058, 3.302, 5.794], [10.195, 7.722, 9.188], [3.705, 9.175, 10.401], [5.545, 3.432, 5.177], [0.199, 7.421, 7.69], [9.508, 3.426, 11.276], [7.454, 10.17, 16.051], [7.285, 6.061, 18.578], [4.137, 3.846, 22.302], [0.255, 3.848, 23.777], [5.507, 9.302, 19.742], [3.236, 7.327, 18.138], [5.552, 5.601, 21.819], [3.023, 5.596, 22.014], [2.697, 0.344, 23.825], [8.998, 5.177, 15.541], [6.8, 2.095, 23.403], [0.262, 5.48, 19.694], [8.274, 5.596, 22.014], [6.801, 9.094, 23.403], [4.413, 0.321, 16.205], [1.795, 0.185, 16.409], [10.062, 5.532, 17.84], [7.946, 7.344, 23.826], [5.506, 3.849, 23.774], [5.55, 2.098, 21.817], [3.034, 4.175, 18.455], [1.552, 9.093, 23.404], [1.298, 3.479, 19.042], [9.594, 3.844, 20.202], [1.551, 5.594, 23.405], [4.138, 7.346, 22.304], [6.573, 1.802, 17.718], [6.934, 8.932, 18.424], [1.551, 2.095, 23.402], [0.256, 0.348, 23.776], [1.436, 8.361, 18.171], [9.389, 3.846, 22.302], [9.388, 7.347, 22.303], [0.255, 7.35, 23.779], [0.301, 2.099, 21.819], [9.3, 1.848, 18.091], [9.483, 0.232, 20.171], [0.494, 9.257, 16.396], [5.778, 5.513, 19.697], [3.024, 9.095, 22.014], [1.418, 0.454, 19.206], [0.464, 5.537, 16.047], [7.947, 0.344, 23.825], [2.178, 5.944, 19.37], [7.886, 0.302, 18.15], [4.259, 3.921, 20.159], [2.696, 7.342, 23.827], [3.023, 2.097, 22.013], [6.792, 0.495, 19.866], [8.273, 9.096, 22.014], [3.157, 0.432, 17.806], [2.697, 3.845, 23.828], [4.549, 5.621, 18.072], [9.387, 0.346, 22.301], [4.274, 0.455, 20.123], [5.541, 2.118, 19.564], [3.898, 2.326, 18.109], [4.136, 0.346, 22.302], [5.505, 0.35, 23.775], [0.302, 5.6, 21.82], [8.274, 2.097, 22.013], [5.505, 7.349, 23.778], [0.23, 9.194, 19.624], [0.302, 9.099, 21.818], [3.528, 3.438, 14.734], [4.655, 7.368, 20.078], [6.802, 5.594, 23.404], [5.552, 9.099, 21.82], [4.027, 9.185, 18.358], [9.583, 9.399, 17.844], [7.947, 3.844, 23.827], [0.065, 2.0, 19.625], [2.34, 5.174, 16.812], [4.978, 9.003, 14.838], [2.34, 0.639, 13.209], [9.927, 7.351, 20.122], [6.401, 5.901, 11.064], [7.982, 7.427, 16.898], [8.005, 3.896, 17.59], [4.28, 7.182, 13.277], [0.013, 7.804, 12.809], [4.583, 5.603, 15.396], [1.824, 2.752, 12.741], [6.738, 3.725, 19.622], [5.545, 0.764, 13.233], [8.943, 3.822, 13.682], [5.566, 2.132, 15.297], [0.344, 7.449, 15.556], [6.249, 4.136, 16.086], [3.539, 7.617, 16.222]]}, "structure_after_r2SCAN": {"cell_angstrom": [10.5, 10.5, 29.0], "elements": "O Si Si O O Si Si O O Si O O Si O O O O O Si O O O O O O O O O Si O O Si O O O Si Si O O O Si O O O Si O O Si O O Si Si Si O Si O O O O Si O O Si Si Si O Si Si O O O O O O Hf O Hf Hf O O O O Hf Hf O Hf O O O O O O Hf Hf O O Hf Hf O O Hf O O Hf Hf O O O O Hf Hf O O Hf O O Hf O O O O O Hf O O Hf O Hf O Hf O O O O Hf O O O Hf O O O O Hf O La Tl O O La La O Tl La O O O La La O O O", "tags": "011101000001011010001111010101010000000011110111101000111001010111011001112211222121221112221211221122122221111211211122121212111222221211221121111111111111111111", "positions_angstrom": [[0.079, 10.281, 7.524], [6.794, 0.472, 12.051], [10.364, 4.916, 10.726], [0.9, 4.086, 9.732], [1.404, 2.57, 7.32], [6.889, 3.806, 8.794], [5.028, 10.358, 6.889], [2.867, 2.865, 5.21], [10.083, 4.404, 7.544], [9.795, 4.608, 5.933], [2.537, 8.238, 8.293], [6.813, 5.419, 8.502], [1.362, 2.436, 5.699], [10.072, 10.334, 14.475], [6.218, 9.921, 10.937], [9.0, 10.304, 5.365], [9.811, 6.28, 9.85], [5.268, 10.115, 8.468], [1.043, 3.939, 8.12], [8.203, 4.44, 5.581], [9.08, 8.997, 9.135], [6.505, 3.903, 12.778], [7.663, 1.611, 11.292], [0.884, 8.446, 10.106], [4.459, 1.349, 6.585], [10.505, 5.503, 12.187], [0.972, 0.906, 5.309], [7.838, 10.176, 13.054], [0.024, 10.211, 5.887], [2.466, 5.526, 13.428], [4.045, 9.175, 6.356], [5.742, 4.401, 11.48], [6.815, 3.069, 7.364], [0.403, 8.743, 5.366], [2.076, 5.134, 7.726], [9.358, 0.05, 8.577], [3.682, 5.298, 7.947], [0.218, 3.483, 5.172], [10.279, 6.094, 5.483], [7.656, 1.917, 5.246], [5.861, 6.248, 9.537], [8.368, 1.982, 14.306], [0.955, 4.017, 14.755], [4.205, 4.783, 11.837], [0.621, 7.326, 6.106], [4.345, 5.599, 9.381], [6.652, 7.516, 14.925], [5.239, 9.277, 9.838], [5.824, 7.833, 9.402], [2.228, 7.192, 5.895], [8.558, 0.388, 14.396], [4.264, 2.882, 6.056], [7.805, 0.562, 6.11], [8.265, 0.832, 7.656], [8.818, 2.292, 10.413], [5.894, 3.495, 10.071], [8.317, 3.233, 9.227], [6.435, 10.212, 6.106], [4.238, 3.925, 7.314], [3.416, 6.175, 12.228], [4.31, 6.599, 7.194], [2.638, 6.837, 10.926], [3.308, 7.849, 6.904], [2.341, 3.859, 13.866], [2.484, 8.142, 9.943], [9.714, 1.072, 9.792], [7.058, 3.302, 5.794], [10.192, 7.748, 9.182], [3.694, 9.16, 10.393], [5.545, 3.432, 5.177], [0.199, 7.421, 7.69], [9.542, 3.481, 11.264], [7.746, 10.356, 15.702], [7.571, 6.274, 18.109], [4.367, 4.068, 21.744], [0.485, 4.071, 23.219], [5.728, 9.503, 19.198], [3.471, 7.476, 17.604], [5.783, 5.823, 21.261], [3.253, 5.818, 21.456], [2.927, 0.567, 23.267], [9.335, 5.889, 14.939], [7.031, 2.318, 22.845], [0.539, 5.726, 19.124], [8.504, 5.819, 21.457], [7.032, 9.317, 22.845], [4.721, 0.44, 15.817], [2.072, 0.478, 15.916], [10.383, 5.868, 17.257], [8.176, 7.567, 23.268], [5.736, 4.071, 23.216], [5.78, 2.321, 21.259], [3.295, 4.372, 17.871], [1.782, 9.316, 22.846], [1.557, 3.657, 18.4], [9.868, 4.077, 19.614], [1.782, 5.817, 22.847], [4.368, 7.569, 21.746], [6.908, 2.05, 17.279], [7.214, 9.132, 17.989], [1.782, 2.318, 22.845], [0.486, 0.571, 23.218], [1.681, 8.547, 17.623], [9.619, 4.068, 21.745], [9.618, 7.57, 21.745], [0.485, 7.573, 23.221], [0.531, 2.322, 21.261], [9.617, 2.039, 17.567], [9.704, 0.44, 19.607], [0.8, 9.536, 15.862], [6.031, 5.733, 19.164], [3.254, 9.317, 21.457], [1.675, 0.638, 18.713], [0.823, 5.914, 15.444], [8.177, 0.567, 23.267], [2.468, 6.106, 18.908], [8.19, 0.503, 17.748], [4.48, 4.127, 19.596], [2.926, 7.565, 23.269], [3.253, 2.32, 21.456], [7.007, 0.703, 19.396], [8.504, 9.319, 21.456], [3.441, 0.645, 17.343], [2.928, 4.068, 23.27], [4.866, 5.766, 17.511], [9.617, 0.569, 21.743], [4.493, 0.7, 19.556], [5.801, 2.343, 19.046], [4.219, 2.544, 17.541], [4.367, 0.569, 21.744], [5.735, 0.573, 23.217], [0.533, 5.823, 21.262], [8.504, 2.32, 21.455], [5.735, 7.572, 23.22], [0.483, 9.394, 19.067], [0.532, 9.322, 21.261], [3.705, 3.61, 14.749], [4.896, 7.552, 19.533], [7.032, 5.817, 22.846], [5.782, 9.322, 21.262], [4.208, 9.364, 17.895], [9.864, 9.614, 17.316], [8.178, 4.067, 23.269], [0.373, 2.205, 19.082], [2.611, 5.678, 16.415], [5.237, 9.178, 14.357], [2.478, 0.676, 12.976], [10.169, 7.564, 19.579], [6.402, 5.848, 11.01], [8.283, 7.655, 16.422], [8.388, 4.106, 17.26], [4.386, 7.236, 12.929], [-0.664, 7.902, 12.671], [5.016, 5.8, 14.942], [2.107, 2.827, 12.688], [6.995, 3.95, 19.169], [5.581, 0.906, 12.993], [8.802, 4.174, 13.581], [5.8, 2.327, 15.001], [0.893, 7.841, 14.866], [6.888, 4.367, 15.516], [3.992, 7.824, 15.747]]}, "run_times": ["melt and quench of 2 cells with the learned potential PET-MAD, 64 runs (162 atoms): 4,202 to 8,250 s each on 4 vCPUs (AMD EPYC).", "r²SCAN relaxation, 127 runs (162 atoms): 141 to 1,299 s each on 16 vCPUs (AMD EPYC, Intel Xeon).", "HSE06 single point, 4 runs (162 atoms): 503 to 770 s each on 16 vCPUs (AMD EPYC, Intel Xeon)."]}